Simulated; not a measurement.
{"formula": "NiBi4", "space_group": "P4/nbm", "property": "electric field gradients and quadrupole couplings", "method": {"name": "r²SCAN+rVV10", "program": "our DFT code", "known_error": "In our tests on 74 crystals, 83 quadrupole couplings of various elements lay typically 10% from the measured ones, and within 25% four times in five, though small ones can be far off."}, "notes": ["The gradients are for atoms at rest. Vzz is the tensor's principal value of largest size. A coupling is the size of eQVzz/h, for the isotope's tabulated quadrupole moment Q (Stone, IAEA, INDC(NDS)-0833, 2021, and for Bi arXiv:2503.19488). The gradients are calculated with harder PAW data than usual, which can change the gradients at elements other than Bi by about a tenth.", "Spin–orbit coupling is left out, which can move the gradients at and beside Bi. In our tests it moved some heavy elements' by next to nothing, and Bi's in Bi₂Se₃ by over half.", "The gradient at Ni is less sure than the known error says. In our repeats of gradients over 0.3 × 10²¹ V/m² that passed our other checks, our DFT code's and VASP's sizes differed by over a quarter at 17 of 48 sites of Ni and 12 of 44 of Ir, against 4% of all others."], "caution": "Some of these results are doubtful; see the notes after them.", "values": {"sites": {"Ni": {"Vzz_1e21_V_per_m2": -2.7, "asymmetry": 0.0, "isotope": "61Ni", "quadrupole_coupling_size_MHz": 10.6, "highest_NQR_line_MHz": 5.3}, "Bi": {"Vzz_1e21_V_per_m2": -13.2, "asymmetry": 0.92, "Vzz_axis": "at right angles to c", "isotope": "209Bi", "quadrupole_coupling_size_MHz": 135, "highest_NQR_line_MHz": 20.9}}}, "structure": {"origin_choice": 2, "cell": {"a": 6.519, "c": 6.299}, "sites": [["Ni", "2a", 0.25, 0.25, 0], ["Bi", "8m", 0.0638, 0.9362, 0.2466]], "relaxed_in": "r²SCAN+rVV10", "starting_structure": "a calculated one, made by putting other elements into a structure from the Materials Project or the Crystallography Open Database and relaxing it with the learned potential PET-OMat"}, "ground_state": {"method": "r²SCAN+rVV10", "program": "our DFT code", "energy_above_hull_meV_per_atom": 98, "magnetic_order": "none"}, "notes_on_the_results": {"notes": ["By Löwdin's projections, Bi's p orbital along the axis of Vzz holds 1.09 electrons, and the two across it 1.02 each on average. These counts move charge from anions to cations, so they compare only between sites with like neighbours, and to about 0.03 electron. In our tests an imbalance of under 0.2 electron followed the gradient poorly.", "At Ni, a coarser mesh of k-points may change the gradient by up to a quarter, or by 0.04 × 10²¹ V/m² where it is small.", "Where the asymmetry is near 1, Vzz's sign and axis say little."]}, "run_times": {"this_property": ["Our DFT code, r²SCAN+rVV10 single point with electric field gradients, 2 runs (10 atoms, 800 eV cutoff): 49 s (686 k-points) and 88 s (1,458 k-points) on 16 vCPUs (AMD EPYC).", "Our DFT code, r²SCAN+rVV10 single point (10 atoms, 320 k-points): 38 s on 4 vCPUs (AMD EPYC).", "Together these used 39 vCPU-minutes."]}}